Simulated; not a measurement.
{"formula": "TaPt8", "space_group": "I4/mmm", "property": "optical response and colour of a metal", "method": {"name": "r²SCAN", "program": "dft", "known_error": "In our tests on 21 metals, its reflectance near 633 nm missed the measured one by 4 percentage points in the median, but by 19 to 28 in copper, TiN and AuAl₂, and in an earlier test by 38 in VN."}, "notes": ["The spectrum is that of independent particles, without local fields or spin–orbit coupling. The free electrons' damping isn't calculated, but taken as 0.1 eV. The transitions between bands are smeared by 0.1 eV, and their lifetimes, which would smooth peaks and dips, are left out.", "A reflectance is a flat surface's at normal incidence, and the colour is that of its mirror reflection in daylight. They and ε are means over polarisations. The film is free-standing and has that mean ε, and the sunlight is AM1.5G. The sphere is far smaller than the wavelength, and a value for a range is a mean over photon energy. The dip is the lowest clear local minimum from 390 to 750 nm, and its place is only rough.", "The lowest plasmon is taken as the first energy at which ε₁ rises through zero with an ε₂ under 2, or under 5 if that zero is sharp."], "values": {"unscreened_plasma_energy_of_free_electrons_eV": 5.88, "least_unscreened_plasma_energy_over_polarisations_eV": 5.76, "polarisation_of_plasmon_and_onset": "none, as they are those of the mean ε", "lowest_plasmon_eV": null, "interband_onset_eV": null, "reflectance_percent": {"450 nm": 62, "550 nm": 58, "633 nm": 63, "650 nm": 64}, "permittivity_at_633_nm": {"ε1": -6.4, "ε2": 26}, "dip_in_reflectance": {"wavelength_nm": 550, "reflectance_percent": 58}, "interband_ε2": {"0.5 eV": 87, "0.75 eV": 57, "1 eV": 47, "1.25 eV": 35, "1.5 eV": 38, "2 eV": 25, "3 eV": 22, "5 eV": 6.9}, "plasmonic_quality_−ε1/ε2_at_633_nm": 0.24, "colour_CIELAB": {"L*": 82, "a*": 3, "b*": -2, "C*": 3}, "sunlight_absorbed_by_an_opaque_piece_percent": 32, "daylight_through_a_10_nm_film_percent": 16, "width_of_hyperbolic_range_eV": 0.0, "absorption_of_a_small_sphere_in_water_um2_per_um3": {"400 to 700 nm": 10, "700 to 1350 nm": 3.6}, "mean_interband_ε2_from_800_to_2500_nm": 49}, "structure": {"cell": {"a": 8.404, "c": 3.928}, "sites": [["Ta", "2a", 0, 0, 0], ["Pt", "8h", 0.3379, 0.3379, 0], ["Pt", "8i", 0.3297, 0, 0]], "relaxed_in": "r²SCAN", "starting_structure": "a calculated one, made by putting other elements into a structure from the Materials Project or the Crystallography Open Database and relaxing it with the learned potential PET-OMat"}, "ground_state": {"method": "r²SCAN", "program": "dft", "energy_above_hull_meV_per_atom": 0, "magnetic_order": "none"}, "notes_on_the_results": {"notes": ["The free electrons' plasma energy is 5.88 eV (5.8 across c and 6.1 along c). The mean ε₁ first rises through zero at 7.26 eV, but with an ε₂ of 4.4 that is too damped to count as a plasmon. With such a loss a zero counts only if its width is under a fifth of its energy, and this one's width is 6.08 eV. The mean ε has no plasmon up to 24 eV.", "The mean ε₂ of the transitions between bands is already over 1 at 0.3 eV, the lowest energy that is looked at, so no onset is given.", "At 633 nm, depending on the polarisation, it reflects 60% across c and 68% along c, a contrast of 8 points.", "The absorption of a small sphere of it in water has no strong, clear peak between 0.5 and 5 eV, but rises to 77 μm² per μm³ by 5 eV. The sphere's plasmon needs ε₁ near −3.5 and a small ε₂.", "From 7.18 eV to 7.29 eV, ε₁ is negative for one polarisation and positive for another, and that is the widest of several such stretches. But to count as hyperbolic it has to be larger in size than ε₂ in both, and no such range is 0.05 eV wide. Within that stretch it comes nearest at 7.24 eV, where ε is −0.09 + 4.4i across c and 0.09 + 4.4i along c."]}, "run_times": {"this_property": ["r²SCAN single point with independent-particle optics (9 atoms, 648 k-points, 88 empty bands): 24 min on 4 vCPUs (AMD EPYC)."]}}